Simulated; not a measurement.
{"formula": "Ni5Cu2Zn4", "space_group": "P-1", "property": "orbital make-up of the electronic states", "method": {"name": "r²SCAN, with Löwdin's projections of the states", "program": "our DFT code", "known_error": "In our tests on 61 crystals, our DFT code and VASP agreed within 0.05 eV on a centre and 1 point on a share nine times in ten, but another choice of orbitals often changes a share by 10 to 60% of itself, and typically moves a centre by 0.1 eV, or by 0.3 for an early metal's d and 0.7 for a metal's p."}, "notes": ["Our DFT code projects the states on free atoms' orbitals, made orthogonal by Löwdin's method, and our own script averages over energy, so counts and shares are approximate.", "A shell's centre is the mean energy of the middle 80% of its filled states, over all its element's atoms, and its marks are the means around their 10% and 90% points. Its count includes its share of the bonds, so a formally empty shell has one too.", "In our tests against measurement (in arXiv:1505.05245 and arXiv:2007.11150), r²SCAN put the d states of Zn and Cd 1.6 to 3.2 eV too high.", "Energies are from the Fermi level, and states are counted down to −12 eV, or −17 for Zn 3d. A shell may have gaps between its marks, so its centre is a mean and needn't be a level. Weight in a distant band can pull a mark far out, and the centre too.", "Densities of states are of both spins, and are converged to about 5%, except beside narrow peaks and in dips. Those at the Fermi level are averaged over about 0.1 eV, so beside a steep edge they take in its tail.", "The rest of the states lies in shells that aren't named, such as most elements' outer s, or in no orbital, as between the atoms. Most metals' empty p shells aren't projected on, so their neighbours' counts and shares take in part of that weight."], "caution": "The crystal's structure or ground state is in some doubt; see the notes after the results.", "values": {"filled_shells": {"Ni 3d": {"electrons_per_atom": 9.0, "centre_eV": -1.64, "lower_mark_eV": -3.4, "upper_mark_eV": -0.5}, "Cu 3d": {"electrons_per_atom": 9.8, "centre_eV": -3.23, "lower_mark_eV": -4.4, "upper_mark_eV": -1.6}, "Zn 3d": {"electrons_per_atom": 10.0, "centre_eV": -7.59, "lower_mark_eV": -8.1, "upper_mark_eV": -6.9}}, "states_at_the_fermi_level_per_eV_per_atom": 0.57, "mean_states_per_eV_per_atom_in_ranges_from_the_fermi_level": {"−1.5 to 0 eV": 1.48, "−0.3 to 0 eV": 0.64, "0 to 0.3 eV": 0.49, "0 to 1.5 eV": 0.36}, "shares_at_the_fermi_level_percent": {"Ni 3d": 66, "Cu 3d": 4, "Zn 3d": 1, "the rest": 29}, "states_at_the_fermi_level_per_eV_per_atom_of_its_element": {"Ni 3d": 0.84, "Cu 3d": 0.13, "Zn 3d": 0.012}}, "structure": {"cell": {"a": 4.353, "b": 4.403, "c": 6.735, "alpha": 89.91, "beta": 84.3, "gamma": 80.02}, "sites": [["Ni", "1a", 0, 0, 0], ["Ni", "2i", 0.2672, 0.4514, 0.9102], ["Ni", "2i", 0.3528, 0.2707, 0.545], ["Cu", "2i", 0.4587, 0.0887, 0.1773], ["Zn", "2i", 0.1067, 0.8107, 0.6408], ["Zn", "2i", 0.1963, 0.6334, 0.2642]], "relaxed_in": "r²SCAN", "starting_structure": "a calculated one from the Alexandria database"}, "ground_state": {"method": "r²SCAN", "program": "our DFT code", "energy_above_hull_meV_per_atom": 76, "magnetic_order": "antiferromagnetic", "kind_of_order_is_decided_in_this_method": false}, "notes_on_the_results": {"notes": ["Within 1.5 eV of the Fermi level the density of states, per eV and atom and averaged over about 0.1 eV, is highest (2.22) at −0.90 eV. Within 1.5 eV of the Fermi level it is lowest (0.26) at the upper end of that range.", "The remaining notes are on the crystal's structure and ground state.", "The magnetic order is undecided, since the lowest states are too close to rank with confidence. Only some starts reach its moments, and DFT often gives such a metal moments that the real one lacks, so this one's may not be real."]}, "run_times": {"this_property": ["Our DFT code, r²SCAN single point with density of states (22 atoms, 192 k-points, 1,200-point k-mesh for the density of states, spin-polarised): 4.7 min on 16 vCPUs (AMD EPYC)."]}}